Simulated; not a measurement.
{"property": "XPS core-level shifts at a defect", "host": "germanium", "formula": "Ge", "space_group": "Fd-3m", "defect": "an interstitial C", "symbol": "C_i(0)", "charge": 0, "series": ["Core-level shifts of C in germanium"], "method": "Every value is calculated by DFT, and not measured, in the plane-wave PAW program VASP 6.6.1. The cell has 216 sites, on the measured lattice (at 298 K, doi:10.1107/S0021889875010965), with one mean-value k-point, a cutoff of 410 eV, a finer grid for the density than usual and the PAW files C and Ge_GW. The Ge that gets a hole has Ge_d_GW instead, whose d shell is in the valence, both with the hole and without, but not in the relaxation or the table of atoms. The start is the lowest state of this charge in an earlier search of many sites, shapes and spins, in r²SCAN and HSE06. Its relaxation is in the meta-GGA r²SCAN, as a closed shell. That state's bonds, charges and core levels are used to choose at most three atoms, within 5.5 Å of the defect. On that structure, r²SCAN, the screened hybrid HSE06 and the GGA PBEsol give each one's binding energy as the difference of two total energies (ΔSCF), without and with a whole core hole. Its electron leaves the cell, the valence electrons relax, and the atoms and the other core electrons are held. The hole has no spin, and there is no spin–orbit coupling. Such an energy holds a constant of the PAW file, so only its shift is given, from a reference in the same supercell. Our own code aligns each cell with the perfect one by its far atoms' core levels, and takes out the potential of a charged defect's images, as Kumagai and Oba's point charges (Phys. Rev. B 89, 195205) in the crystal's calculated static permittivity. Bader charges are from critic2, with the smooth valence density summed in the whole density's basins, so they can differ from all-electron ones. The warm-ups start from neutral atoms' density, which in a charged cell draws a harmless warning from VASP's mixer (BRMIX).", "definitions": "A positive shift is to a higher binding energy. It's that between two peaks of one sample, with one Fermi level, in the limit of few defects. A defect that moves the Fermi level also moves all the peaks together, which isn't counted. A charged defect's own potential is counted, with no screening by free carriers or by a nearby defect of the other sign. The initial-state part is from the Kohn–Sham core level in the ground state, and the screening part is the rest, which is negative where the electrons screen the hole better than at the reference. The final state is the one that an SCF with a closed shell reached, and there are no satellites, widths or intensities. Few atoms lie beside a dilute defect, so a shift doesn't show that its peak could be seen. A small v is a vacancy.", "lab_check": "This method missed its lab check, whose mark was a mean miss of 25%. On 36 shifts of a host's atom with one or two known bonds changed, r²SCAN's mean miss was 0.63 eV, or 56% of the measured shifts' mean size (59% in HSE06 and 52% in PBEsol). Of the 34 that were measured at 0.3 eV or more, it gave 33 the right sign and 1 almost no shift, but it gave the smaller shift of Si–H in silicon the wrong sign. All are lines of O, C, Si, Ge or As, so no metal's line was checked, and none was measured at a lone defect in a bulk crystal. They are of the same bond at a surface, at an interface or in a film, where its strain, screening and charge differ. Our shift was too large in 13 of the 14 where our defect was charged (mostly O–H), and too small in 15 of the 22 where it was neutral. On 6 shifts between two forms of a guest, mostly in heavily doped or implanted samples, r²SCAN's mean miss was 2.55 eV (89%), with every sign right. Most of that miss is from two shifts in SiO₂ between forms of opposite charge, which it made about 2.5 times too large.", "known_error": "In our tests in r²SCAN, a cell about twice as large moved 35 shifts at 16 charged defects by a mean 0.02 eV (1.5% of their mean size) and at most 0.08, and 12 shifts at 6 neutral ones by a mean 0.04 eV (6%) and at most 0.15, at a deep defect in silicon. A cutoff of 600 eV with harder PAW files for the light elements moved 20 shifts by a mean 0.01 eV (0.7%). Like atoms' core levels in the perfect cells differ by up to 0.04 eV, and mostly by under 0.01, so a shift of under 0.1 eV means little. Searching 47 defects again, with three times the random moves, found a state that was over 0.1 eV lower at 5 of their 154 stable charges (3%), all in oxides.", "notes": ["In the search for starts, another spin was too close to this closed shell to tell which is lower.", "With one k-point, atoms that should be alike beside a deep defect in silicon can differ in their places and shifts, and the most shifted of them is the one given. This host's narrow gap probably gives it the same error."], "lines": [{"line": "C 1s", "atom": "C1", "which": "the defect's own C", "neighbours_in_r²SCAN": "3 Ge at 1.85 to 1.92 Å", "Bader_charge_in_r²SCAN_e": -1.36, "against": "the line of C_Ge(0) in the same crystal", "note": "With the hole in the reference the lowest empty level lies only 0.19 eV in PBEsol above the highest filled one, at this k-point, and the far atoms feel only part of the charge that they do of a hole in the perfect crystal (74% in PBEsol). So some charge may have fallen towards that hole, or another final state may lie close by, and this shift is less sure.", "shift_eV": {"r²SCAN": -2.13, "HSE06": -2.21, "PBEsol": -1.92}, "agreement_between_methods": "The three methods agree on the sign. They span 0.29 eV, or 14% of their mean size.", "parts_in_r²SCAN_eV": {"initial_state": -2.18, "screening": 0.05}, "alignment_and_images_included_in_r²SCAN_eV": 0.04, "reference_sites_in_r²SCAN": [{"neighbours": "4 Ge at 2.10 Å", "Bader_charge_e": -1.15}]}, {"line": "Ge 2p", "atom": "Ge2", "which": "the Ge whose bonds the defect changes most, or one of several such, which is on or near a site of its own, 1.8 Å from the nearest part of the defect", "neighbours_in_r²SCAN": "1 C at 1.85 Å and 2 Ge at 2.38 to 2.39 Å", "Bader_charge_in_r²SCAN_e": 0.49, "against": "the line of Ge in the perfect crystal", "no_value": {"r²SCAN": "With the core hole, the far atoms feel about half of the usual charge or less, by a rough test of ours. So unless a filled defect level is only polarised, the valence band may have given the defect much of an electron, leaving a hole spread over the cell, whose energy this cell can't give."}}, {"line": "Ge 2p", "atom": "Ge14", "which": "of the Ge at and around the defect, the one with the largest positive initial-state shift, which is on or near a site of its own, 3.9 Å from the nearest part of the defect", "neighbours_in_r²SCAN": "4 Ge at 2.47 to 2.56 Å", "Bader_charge_in_r²SCAN_e": -0.02, "against": "the line of Ge in the perfect crystal", "shift_eV": {"r²SCAN": 0.02, "HSE06": 0.04, "PBEsol": 0.02}, "agreement_between_methods": "The three methods agree that it's within 0.1 eV of zero. They span 0.02 eV.", "parts_in_r²SCAN_eV": {"initial_state": 0.06, "screening": -0.04}, "alignment_and_images_included_in_r²SCAN_eV": 0.02, "reference_sites_in_r²SCAN": [{"neighbours": "4 Ge at 2.45 Å", "Bader_charge_e": 0.0}]}], "structure_in_r²SCAN": {"shape": "One C lies between the sites, with 3 Ge at 1.85 to 1.92 Å.", "largest_force_eV_per_Å": 0.03, "triplet_above_the_closed_shell_at_this_structure_and_k_point_eV": 0.38, "references": {"C_Ge(0)": "One C lies on a 4-fold site of Ge, with 4 Ge at 2.10 Å."}, "primitive_cell_Å": ["0.0000 2.8289 -2.8289", "-2.8285 -2.8288 0.0000", "0.0000 2.8289 2.8289"], "supercell_matrix": [[3, 6, 3], [3, 0, 3], [3, 0, -3]], "nearest_image_Å": 17}, "run_times": ["r²SCAN relaxation in VASP, with core levels and a triplet's single point, 2 runs (216 to 217 atoms): 1,327 to 2,323 s each on 16 vCPUs (AMD EPYC).", "r²SCAN relaxation of the perfect cell in VASP, with core levels (216 atoms): 403 s on 16 vCPUs (AMD EPYC).", "r²SCAN single point in VASP, and its Bader charges in critic2, 3 runs (216 to 217 atoms): 752 to 1,284 s each on 16 vCPUs (AMD EPYC).", "r²SCAN single points without a core hole and with each, in VASP, from a semilocal warm-up, 5 runs (216 to 217 atoms): 893 to 3,540 s each on 16 vCPUs (AMD EPYC, Intel Xeon).", "HSE06 single point without a core hole, in VASP, from a semilocal warm-up, 5 runs (216 to 217 atoms): 1,335 to 2,619 s each on 16 vCPUs (AMD EPYC, Intel Xeon).", "HSE06 single point with a core hole, in VASP, from a semilocal warm-up, 4 runs (216 to 217 atoms): 1,927 to 2,603 s each on 16 vCPUs (AMD EPYC, Intel Xeon).", "PBEsol single points without a core hole and with each, in VASP, from a semilocal warm-up, 4 runs (216 to 217 atoms): 379 to 798 s each on 16 vCPUs (AMD EPYC, Intel Xeon).", "PBEsol single point without a core hole, in VASP, from a semilocal warm-up (216 atoms): 180 s on 16 vCPUs (AMD EPYC)."]}